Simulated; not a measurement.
{"step": "Ni(iPr-dad)2* → Ni(CH3CH(CH3)NCHCHNC(CH3)CH3)(iPr-dad)* + H*", "covered_by": "H*, 4 in the cell, or 2.6 a nm²", "abbreviations": {"iPr-dad": "1,4-diisopropyl-1,4-diazabutadiene, C8H16N2"}, "face": "NiSi(111)", "about": "Part of a network of reactions for the thermal atomic layer deposition of NiSi on itself. The slab was cut from the crystal at rev-vdW-DF2's lattice (a = 5.156, b = 3.364, c = 5.600 Å), and is 8.2 Å thick, with its lowest 57% of atoms held and Ni and Si outermost. In rev-vdW-DF2 it had the lowest surface energy, by only 1 to 3%, of 39 endings of 9 low-index faces that aren't polar, each in its smallest cell, at chemical potentials midway between those of the film's equilibria with its two neighbouring solids. In rev-vdW-DF2's tests of this slab with Cl, CO and an adatom, a finer k-mesh than the energies' moved an energy of adsorption by up to 0.01 eV (0.8%), a wider cell (where the site was the same) by 0.009 eV (0.7%), and more held layers by 0.03 eV (2.3%), where the percentages are of those energies' mean size.", "method": "Plane-wave PAW DFT in our DFT code. rev-vdW-DF2 made the structures and vibrations, from starts that learned potentials proposed, and r²SCAN+rVV10, optB88-vdW and RPBE are single points on those structures. optB88-vdW is close kin to rev-vdW-DF2, so their agreement shows little. RPBE has no dispersion, so it binds large fragments too weakly, to the slab and to each other. A star marks what is adsorbed. Energies are electronic, with no zero-point energy unless they say so. PET-MAD ran with D3 dispersion. The slab is Ni56Si64, with its lowest 68 atoms held, in a cell of 1.54 nm² by 30 Å, with a dipole correction. Its k-mesh is 2×2 shifted for structures and 3×3 shifted for energies, which are extrapolated from a Gaussian smearing of 0.2 eV. Each energy had a search for lower electronic states. rev-vdW-DF2's also tested for a magnet, and the other methods have spin only where it found one. In a bond or a structure the slab's atoms are marked (s) and the layer's (l), and z is from the slab's highest atom under the layer alone. Atoms count as bonded within 1.22 times the sum of their covalent radii plus 0.1 Å, and hollows of different stacking aren't told apart. Wavenumbers are with the slab held still, so by the reduced mass the stretch of a bond to one of its atoms is too low, by up to about half where that atom is much the lighter. The layer is held still too, so the stretch of a heavy atom's bond to one of its light atoms can be several times too low. The layer's copies are spectators, and whatever the equation names is added to them. Every structure has that same count, which stay whole on the slab but are arranged anew, and its energy is taken against the layer alone, as its own search arranged it, which needn't be the lowest way. What is added can squeeze the spectators into the rest of a small cell, which can cost more than on a wide face at this coverage. Only a metal atom that is added, bare or in a complex, may bond to spectators, and not if one of its ligands is their like. Any other bond to one counts as another species, and so as another step. Whether such a layer would form, or last at a process's temperature, isn't tested here. Each reactant and product is at its lowest found, in a cell of its own with the whole layer. But Ni(iPr-dad)2* was sought by landing the free molecule, so a lower form may lie behind a barrier. A path may pass through such a form, and the values still count from the given one.", "the_layer_alone_in_rev-vdW-DF2": {"copies_by_their_bonds": {"H to 1 Si": 4}}, "search": "The learned potential PET-MAD began 18 scans and 40 guesses with the bonds half made, tried tops in 80 further arrangements of the spectators, and refined the lowest. DFT tried 3 of its lowest paths, and a lower one may exist. Moves between sites, of the spectators too, are taken to be faster than the step.", "known_errors": ["Against 15 barriers of small molecules on Ru, Rh, Ir and NiAl, derived from measurements (three are those of functionals that match molecular beams, one of them RPBE), the mean absolute error was 0.41 eV (46% of the mean size) in rev-vdW-DF2, 0.50 (55%) in r²SCAN+rVV10, 0.35 (39%) in optB88-vdW and 0.16 (18%) in RPBE. On average rev-vdW-DF2 put the 7 from the gas 0.56 eV (77%) too low, the 5 splittings on the surface 0.29 eV (31%) too low and the 3 recombinations 0.28 eV (22%) too high. In rev-vdW-DF2, 29 differences between them of over 0.2 eV (0.87 on average) were 58% off, and 86% had the right sign. So rev-vdW-DF2 missed our pass mark (0.2 eV and 25%, with differences under 50% off and 85% right in sign). RPBE met it. Trends between faces are barely tested. No measured case had a halogen, a precursor or a large ligand, or was on Mo or a silicide.", "In all 26 whole reactions that were checked against tabulated enthalpies (of metal halides, carbonyls and RuO₄), all four methods put the way from the gaseous precursor to the film too far uphill, by a mean 1.6 to 1.9 eV a molecule (47% to 57% of the mean size). Their spread doesn't show this error, and how it's shared among the steps is unknown.", "That check is of clean faces. Among spectators only two values were checked, water's binding among O on Ru and CO's barrier to burning among O on Rh (with 0.44 of a layer, against the measured 0.5), and the mean absolute error was 0.18 eV (20% of the mean size) in rev-vdW-DF2, 0.33 (37%) in r²SCAN+rVV10, 0.18 (21%) in optB88-vdW and 0.27 (30%) in RPBE. These are too few for a pass.", "A lower arrangement may exist. A fragment that is no step's reactant has seldom had such a start.", "Of 161 random states and tops on covered faces, a search twice as long from another seed found one lower by over 0.1 eV for 29 (18%), by 1.12 eV at most, and only a higher one for 25. It found one for 1 of the 2 that had none.", "In 14 random cases with no spin in the narrower cells, VASP's r²SCAN+rVV10 gave the saddles' heights over their two ends within 0.008 eV of this program's on average (1.0% of their mean size), and 0.04 eV at worst."], "outcome": "The top is a saddle that was converged on DFT's forces, with a negative curvature along its mode. DFT relaxations from its two sides gave the structures before and after it. Those could stop at 0.05 eV/Å, so either may be a shelf and no true minimum.", "top_above_the_reactants_eV": {"covered": {"rev-vdW-DF2": 0.45, "r²SCAN+rVV10": 0.12, "optB88-vdW": 0.49, "RPBE": 0.56, "range": "0.44 eV, 109% of their mean size (0.37 eV without RPBE)"}}, "top_above_the_free_molecule_eV": {"covered": {"rev-vdW-DF2": -0.87, "r²SCAN+rVV10": -1.33, "optB88-vdW": -1.09, "RPBE": 1.11, "range": "2.44 eV, 222% of their mean size (0.46 eV without RPBE)", "signs": "differ, but only by RPBE's"}, "clean": {"rev-vdW-DF2": -1.4, "r²SCAN+rVV10": -1.73, "optB88-vdW": -1.52, "RPBE": 1.25}}, "rise_of_the_top_from_the_clean_face_eV": {"rev-vdW-DF2": 0.53, "r²SCAN+rVV10": 0.41, "optB88-vdW": 0.43, "RPBE": -0.13, "range": "0.66 eV, 176% of their mean size (0.12 eV without RPBE)", "signs": "differ, but only by RPBE's"}, "rates": {"about": "By transition-state theory, at kT/h over the highest in free energy of the top and the two sides, with no tunnelling, diffusion or count of equivalent paths. Where two fragments meet, a constant is per site, and is to be multiplied by both coverages. The adsorbate's atoms vibrate harmonically on a rigid slab, with imaginary modes and those under 50 cm⁻¹ raised to that, which understates the entropy of what is loosely bound. They leave out the layer's own vibrations and the entropy of its arrangements. The products apart have no energy here, so no rise to them is counted.", "°C": [200, 300, 400], "forward": {"rev-vdW-DF2_zero_point_change_to_the_top_eV": -0.17, "rev-vdW-DF2_prefactor_over_the_top_at_300_°C_per_s": "2.3e+12", "log10_rate_constant_per_s": {"rev-vdW-DF2": [9.3, 9.9, 10.3], "r²SCAN+rVV10": [12.9, 12.8, 12.8], "optB88-vdW": [8.9, 9.6, 10.0], "RPBE": [8.2, 8.9, 9.5], "range": [4.7, 3.9, 3.3], "range_without_RPBE": [4.0, 3.2, 2.8]}}, "from_the_gas": {"about": "Of an ideal gas that is trapped at every collision, and then either leaves or takes this step, on 15 sites a nm². It assumes a free way to where the path begins, which may be a ready hole in the layer, so the real chance may be orders of magnitude lower.", "collisions_per_site_and_s_at_10_Pa": [4400.0, 4000.0, 3700.0], "log10_chance_per_collision_if_the_way_in_is_free": {"rev-vdW-DF2": [0.0, 0.0, -0.1], "r²SCAN+rVV10": [0.0, 0.0, 0.0], "optB88-vdW": [0.0, 0.0, 0.0], "RPBE": [-17.7, -15.7, -14.3], "range": [17.7, 15.7, 14.3], "range_without_RPBE": [0.0, 0.0, 0.1]}}}, "in_rev-vdW-DF2": {"apart": {"Ni(iPr-dad)2*": "no bond to the slab", "H*": "H to 1 Si"}, "along_the_path": {"before": {"eV_against_the_top_on_the_structures_mesh": -0.46, "parting_C44–H45_Å": 1.11, "bonded": "C to 1 Si"}, "top": {"eV_against_the_top_on_the_structures_mesh": 0.0, "parting_C44–H45_Å": 1.52, "bonded": "C to 1 Si; H to 1 Si"}, "after": {"eV_against_the_top_on_the_structures_mesh": -0.25, "parting_C44–H45_Å": 2.46, "bonded": "C to 1 Si; H to 1 Si"}}, "at_the_top": {"bonds_to_the_slab_Å": {"C41–Si(s)": [2.03], "H45–Si(s)": [1.62]}, "own_bonds_Å": {"C2–C6": 1.53, "C6–C8": 1.53, "Ni1–N12": 1.92, "C6–N12": 1.47, "N12–C13": 1.32, "C13–C15": 1.41, "Ni1–N17": 1.89, "C15–N17": 1.33, "N17–C18": 1.47, "C18–C20": 1.53, "C18–C24": 1.53, "C28–C32": 1.53, "C32–C34": 1.53, "Ni1–N38": 1.92, "C32–N38": 1.48, "N38–C39": 1.29, "C39–C41": 1.46, "Ni1–N43": 1.94, "C41–N43": 1.45, "N43–C44": 1.35, "C44–C46": 1.51, "C44–C50": 1.52}, "bader_charge_e": -0.53, "bader_charges_e": {"Ni1": 0.88, "C2": 0.02, "C6": 0.36, "C8": 0.03, "N12": -1.07, "C13": 0.5, "C15": 0.49, "N17": -1.07, "C18": 0.34, "C20": 0.01, "C24": 0.02, "C28": 0.02, "C32": 0.34, "C34": 0.01, "N38": -1.13, "C39": 0.58, "C41": -0.17, "N43": -1.06, "C44": 0.49, "C46": 0.03, "C50": 0.01}, "work_function_eV": {"the_layer_alone": 4.91, "with_it": 3.41}, "moment_of_the_cell_μB": 0.87, "wavenumbers_cm-1": "635i 37 43 47 57 61 62 65 71 74 84 90 92 112 136 153 158 164 175 179 198 215 224 228 233 238 245 248 250 256 264 279 293 308 313 327 355 385 389 394 406 424 449 472 483 508 525 560 571 599 609 631 686 690 762 818 820 828 837 846 849 862 898 902 902 904 921 922 924 927 940 947 972 996 1012 1015 1043 1058 1085 1090 1104 1108 1115 1119 1131 1150 1154 1155 1210 1230 1265 1273 1277 1287 1292 1299 1312 1330 1333 1340 1343 1344 1347 1355 1360 1364 1366 1386 1408 1415 1420 1424 1425 1429 1433 1434 1434 1439 1442 1445 1446 1449 1455 1456 1458 1503 1511 1581 2894 2895 2914 2918 2931 2932 2933 2937 2937 2938 2942 2947 2986 2995 2999 3000 3003 3006 3007 3010 3013 3014 3017 3017 3019 3019 3020 3021 3040 3055 3081", "to_the_nearest_spectators_Å": ["H25–H(l) 2.19", "H29–H(l) 2.52", "H47–H(l) 2.85"], "structure_Å": "Ni1 0.00 0.00 3.92; C2 -1.63 -0.26 7.80; H3 -2.63 -0.05 8.20; H4 -0.90 -0.02 8.58; H5 -1.57 -1.34 7.58; C6 -1.39 0.56 6.53; H7 -2.21 0.35 5.82; C8 -1.41 2.07 6.81; H9 -0.60 2.34 7.52; H10 -2.37 2.37 7.25; H11 -1.25 2.64 5.89; N12 -0.16 0.20 5.82; C13 0.98 0.07 6.47; H14 1.07 0.17 7.55; C15 2.09 -0.23 5.64; H16 3.10 -0.35 6.04; N17 1.80 -0.37 4.36; C18 2.84 -0.79 3.41; H19 2.49 -0.46 2.42; C20 4.22 -0.17 3.65; H21 4.14 0.93 3.77; H22 4.87 -0.37 2.79; H23 4.71 -0.58 4.54; C24 2.91 -2.32 3.40; H25 3.63 -2.67 2.65; H26 3.22 -2.70 4.38; H27 1.92 -2.75 3.15; C28 -1.42 -3.13 3.52; H29 -1.48 -3.22 2.43; H30 -0.37 -2.98 3.80; H31 -1.78 -4.08 3.97; C32 -2.28 -1.96 4.00; H33 -2.16 -1.87 5.10; C34 -3.76 -2.19 3.69; H35 -4.39 -1.33 4.01; H36 -3.94 -2.36 2.62; H37 -4.11 -3.08 4.23; N38 -1.72 -0.72 3.44; C39 -2.35 -0.02 2.56; H40 -3.36 -0.27 2.21; C41 -1.67 1.13 1.96; H42 -2.35 2.00 1.86; N43 -0.42 1.38 2.64; C44 0.10 2.63 2.67; H45 0.70 2.92 1.30; C46 1.41 2.78 3.42; H47 1.86 3.76 3.20; H48 2.11 1.99 3.13; H49 1.23 2.71 4.51; C50 -0.79 3.85 2.71; H51 -1.21 3.95 3.73; H52 -0.22 4.76 2.49; H53 -1.64 3.82 2.01; Si(s) -1.39 0.60 0.02; Si(s) 1.13 2.65 -0.23; H(l) 5.39 -2.14 1.44; H(l) -0.47 -5.33 1.48; H(l) 4.12 3.83 1.48"}}, "notes": ["Ni(iPr-dad)2* is bound differently on the clean face (Ni to 1 Si; N to 1 Si (×2); C to 1 Si), so the two faces' values are of unlike states.", "In RPBE the reactant lies above the free molecule at this structure, so barriers and rates from that state mean little there."], "doubts": ["The barrier to getting through the layer from the gas has no estimate here, and may be what limits this step."], "run_times": ["a search for a fragment's layers with the learned potential PET-MAD (157 atoms): 5,716 s on 16 vCPUs (Intel Xeon).", "anneals by molecular dynamics, and relaxations with a learned potential, and not DFT (124 atoms): 100 s on one shared H100.", "relaxations with a learned potential, and not DFT (124 atoms): 1 s on one shared H100.", "rev-vdW-DF2 relaxation of a slab in our DFT code, 4 runs (124 atoms): 77 to 171 s each on 16 vCPUs (AMD EPYC, Intel Xeon).", "rev-vdW-DF2 single point on a slab in our DFT code, with a search for lower electronic states, 3 runs (124 atoms): 52 to 559 s each on 16 vCPUs (AMD EPYC, Intel Xeon).", "a search for a fragment's poses with the learned potential PET-MAD (173 atoms): 2,710 s on 16 vCPUs (Intel Xeon).", "a search for a step's saddles with the learned potential PET-MAD, 2 runs (173 to 177 atoms): 2,433 to 2,785 s each on 16 vCPUs (AMD EPYC, Intel Xeon).", "a search for a fragment's poses among spectators with the learned potential PET-MAD (177 atoms): 1,121 s on 16 vCPUs (AMD EPYC).", "rev-vdW-DF2 search for a saddle and its ends in our DFT code, with the learned potential PET-MAD choosing the steps (177 atoms): 6,825 s on 16 vCPUs (Intel Xeon).", "r²SCAN+rVV10 single point on a slab in our DFT code, with a search for lower electronic states (124 atoms): 344 s on 16 vCPUs (AMD EPYC).", "optB88-vdW single point on a slab in our DFT code, with a search for lower electronic states (124 atoms): 155 s on 16 vCPUs (Intel Xeon).", "RPBE single point on a slab in our DFT code, with a search for lower electronic states (124 atoms): 99 s on 16 vCPUs (Intel Xeon).", "rev-vdW-DF2 single point on a slab in our DFT code, with a search for lower electronic states (177 atoms): 342 s on 32 vCPUs (AMD EPYC).", "r²SCAN+rVV10 single point on a slab in our DFT code, with a search for lower electronic states (177 atoms): 698 s on 32 vCPUs (AMD EPYC).", "optB88-vdW single point on a slab in our DFT code, with a search for lower electronic states (177 atoms): 565 s on 32 vCPUs (Intel Xeon).", "RPBE single point on a slab in our DFT code, with a search for lower electronic states (177 atoms): 314 s on 32 vCPUs (AMD EPYC).", "rev-vdW-DF2 force constants of an adsorbate by finite differences in our DFT code, 9 runs (177 atoms): 1,799 to 3,859 s each on 16 vCPUs (AMD EPYC, Intel Xeon)."]}